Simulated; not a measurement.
{"series": "Loss of an alkene from X in CuX, in the gas", "what_changes": "the ligand X", "about": "These values are gathered from the members' own records, and the series may have further members that aren't given here. A pair of members is compared in the methods that have both. The methods disagree on it if two put it in opposite orders, each by more than any stated margin, and it's otherwise too close to tell if one is within that margin. Signs are counted likewise. A percentage is null where the mean size is within the margin. Agreement between methods doesn't show that they're right.", "quantities": [{"quantity": "the reaction's enthalpy at 298 K, in kJ/mol", "methods_and_checks": ["Single points, in Gaussian bases, on PBE0-D3(BJ) structures, with shared vibrational and spin–orbit terms. CCSD(T) is in a triple-zeta basis, with MP2's correction to quadruple zeta. A member may never have been made. The check that follows covers only the members that are marked as within it. On 16 measured enthalpies of reductive elimination (of H2, CH4, SiH4 or a halogen, mostly from groups 13 and 14), ωB97M-V is off by a mean of 11 kJ/mol (3.7%), and passes the marks that were set beforehand."], "members": [{"member": "Cu(NEtMe) (X = NEtMe, ethylmethylamido)", "note": "The DFT code warned of the saddle in ωB97M-V (changed spin), so that method's value is less sure. Its own record has more doubts.", "ωB97M-V": 80.0, "PBE0-D3(BJ)": 94.9, "r²SCAN-D4": 88.9, "ωB97M(2)": 84.5, "CCSD(T)": 83.4}, {"member": "Cu(NEt2) (X = NEt2, diethylamido)", "note": "The DFT code warned of the saddle in ωB97M-V (changed spin), so that method's value is less sure. Its own record has more doubts.", "ωB97M-V": 80.3, "PBE0-D3(BJ)": 94.7, "r²SCAN-D4": 88.6, "ωB97M(2)": 84.3, "CCSD(T)": 82.3}, {"member": "Cu(OEt) (X = OEt, ethoxo)", "note": "CCSD(T) is unsure for Cu(OH), whose T1 diagnostic is 0.041.", "ωB97M-V": 49.2, "PBE0-D3(BJ)": 65.3, "r²SCAN-D4": 62.1, "ωB97M(2)": 51.7, "CCSD(T)": 50.8}, {"member": "Cu(OiPr) (X = OiPr, isopropoxo)", "note": "CCSD(T) is unsure for Cu(OH), whose T1 diagnostic is 0.041.", "ωB97M-V": 57.7, "PBE0-D3(BJ)": 69.8, "r²SCAN-D4": 69.2, "ωB97M(2)": 61.8, "CCSD(T)": 64.3}, {"member": "Cu(OtBu) (X = OtBu, tert-butoxo)", "note": "The DFT code warned of the saddle in ωB97M-V (changed spin), so that method's value is less sure. CCSD(T) is unsure for Cu(OH), whose T1 diagnostic is 0.041. Its own record has more doubts.", "ωB97M-V": 58.3, "PBE0-D3(BJ)": 65.5, "r²SCAN-D4": 67.2, "ωB97M(2)": 64.0, "CCSD(T)": 69.0}], "agreement": {"margin": 4.0, "all methods": {"on_each_member's_sign": {"agree": 5, "disagree": 0}, "on_each_pair's_order": {"agree": 7, "disagree": 1, "too_close_to_tell": 2}}, "PBE0-D3(BJ) against ωB97M-V": {"on_each_member's_sign": {"agree": 5, "disagree": 0}, "on_each_pair's_order": {"agree": 7, "disagree": 0, "too_close_to_tell": 3}, "mean_difference": 12.9, "mean_absolute_difference_as_percent_of_the_mean_size": 19.9, "mean_absolute_difference_in_changes_between_members_as_percent_of_their_mean_size": 24.4}, "r²SCAN-D4 against ωB97M-V": {"on_each_member's_sign": {"agree": 5, "disagree": 0}, "on_each_pair's_order": {"agree": 8, "disagree": 0, "too_close_to_tell": 2}, "mean_difference": 10.1, "mean_absolute_difference_as_percent_of_the_mean_size": 15.5, "mean_absolute_difference_in_changes_between_members_as_percent_of_their_mean_size": 14.0}, "ωB97M(2) against ωB97M-V": {"on_each_member's_sign": {"agree": 5, "disagree": 0}, "on_each_pair's_order": {"agree": 8, "disagree": 0, "too_close_to_tell": 2}, "mean_difference": 4.16, "mean_absolute_difference_as_percent_of_the_mean_size": 6.4, "mean_absolute_difference_in_changes_between_members_as_percent_of_their_mean_size": 8.2}, "CCSD(T) against ωB97M-V": {"on_each_member's_sign": {"agree": 5, "disagree": 0}, "on_each_pair's_order": {"agree": 8, "disagree": 0, "too_close_to_tell": 2}, "mean_difference": 4.86, "mean_absolute_difference_as_percent_of_the_mean_size": 7.5, "mean_absolute_difference_in_changes_between_members_as_percent_of_their_mean_size": 27.0}}}, {"quantity": "the saddle point's enthalpy over the separate reactants at 298 K, in kJ/mol", "methods_and_checks": ["Single points, in Gaussian bases, on PBE0-D3(BJ) structures, with shared vibrational and spin–orbit terms. CCSD(T) is in a triple-zeta basis, with MP2's correction to quadruple zeta. A member may never have been made. The check that follows covers only the members that are marked as within it. A check on 9 measured activation energies (of β-hydride elimination from alkyls of B, Al and Ga, and of the decay of SiH4, Si2H6 and GeH4) missed its marks, as only 5 gave a saddle in PBE0. With ωB97M-V added for such saddles, 9 of the same cases give one, and ωB97M-V is off by a mean of 10 kJ/mol (6.3%), and most on Si2H6, whose saddle lies under its products. Its changes between like molecules are 83% off, and too few are clear for a verdict."], "members": [{"member": "Cu(NEtMe) (X = NEtMe, ethylmethylamido)", "note": "The DFT code warned of the saddle in ωB97M-V (changed spin), so that method's value is less sure. The DFT code warned of the saddle in ωB97M(2) (changed spin), so that method's value is less sure. The DFT code warned of the saddle in r²SCAN-D4 (changed spin, unstable start), so that method's value is less sure.", "ωB97M-V": 232.7, "PBE0-D3(BJ)": 208.5, "r²SCAN-D4": 197.5, "ωB97M(2)": 230.4, "CCSD(T)": 219.4}, {"member": "Cu(NEt2) (X = NEt2, diethylamido)", "note": "The DFT code warned of the saddle in ωB97M-V (changed spin), so that method's value is less sure. The DFT code warned of the saddle in ωB97M(2) (changed spin), so that method's value is less sure. The DFT code warned of the saddle in r²SCAN-D4 (changed spin, unstable start), so that method's value is less sure.", "ωB97M-V": 235.6, "PBE0-D3(BJ)": 211.6, "r²SCAN-D4": 200.7, "ωB97M(2)": 233.3, "CCSD(T)": 222.1}, {"member": "Cu(OEt) (X = OEt, ethoxo)", "note": "CCSD(T) is unsure for Cu(OH), whose T1 diagnostic is 0.041.", "ωB97M-V": 227.7, "PBE0-D3(BJ)": 203.2, "r²SCAN-D4": 193.1, "ωB97M(2)": 228.2, "CCSD(T)": 219.2}, {"member": "Cu(OiPr) (X = OiPr, isopropoxo)", "note": "PBE0-D3(BJ) gave no saddle here that could be followed down to both sides, so for this barrier the structures and vibrations of the saddle and the reactants are ωB97M-V's. CCSD(T) is unsure for Cu(OH), whose T1 diagnostic is 0.041.", "ωB97M-V": 233.9, "PBE0-D3(BJ)": 211.5, "r²SCAN-D4": 199.3, "ωB97M(2)": 234.7, "CCSD(T)": 228.4}, {"member": "Cu(OtBu) (X = OtBu, tert-butoxo)", "note": "The DFT code warned of the saddle in ωB97M-V (changed spin), so that method's value is less sure. The DFT code warned of the saddle in ωB97M(2) (changed spin), so that method's value is less sure. The DFT code warned of the saddle in r²SCAN-D4 (changed spin, unstable start), so that method's value is less sure. Its own record has more doubts.", "ωB97M-V": 237.8, "PBE0-D3(BJ)": 210.6, "r²SCAN-D4": 198.8, "ωB97M(2)": 239.2, "CCSD(T)": 231.3}], "agreement": {"margin": 4.0, "all methods": {"on_each_member's_sign": {"agree": 5, "disagree": 0}, "on_each_pair's_order": {"agree": 2, "disagree": 0, "too_close_to_tell": 8}}, "PBE0-D3(BJ) against ωB97M-V": {"on_each_member's_sign": {"agree": 5, "disagree": 0}, "on_each_pair's_order": {"agree": 4, "disagree": 0, "too_close_to_tell": 6}, "mean_difference": -24.5, "mean_absolute_difference_as_percent_of_the_mean_size": 10.5, "mean_absolute_difference_in_changes_between_members_as_percent_of_their_mean_size": 43.7}, "r²SCAN-D4 against ωB97M-V": {"on_each_member's_sign": {"agree": 5, "disagree": 0}, "on_each_pair's_order": {"agree": 4, "disagree": 0, "too_close_to_tell": 6}, "mean_difference": -35.7, "mean_absolute_difference_as_percent_of_the_mean_size": 15.3, "mean_absolute_difference_in_changes_between_members_as_percent_of_their_mean_size": 40.7}, "ωB97M(2) against ωB97M-V": {"on_each_member's_sign": {"agree": 5, "disagree": 0}, "on_each_pair's_order": {"agree": 4, "disagree": 0, "too_close_to_tell": 6}, "mean_difference": -0.38, "mean_absolute_difference_as_percent_of_the_mean_size": 0.6, "mean_absolute_difference_in_changes_between_members_as_percent_of_their_mean_size": 45.5}, "CCSD(T) against ωB97M-V": {"on_each_member's_sign": {"agree": 5, "disagree": 0}, "on_each_pair's_order": {"agree": 3, "disagree": 0, "too_close_to_tell": 7}, "mean_difference": -9.46, "mean_absolute_difference_as_percent_of_the_mean_size": 4.1, "mean_absolute_difference_in_changes_between_members_as_percent_of_their_mean_size": 98.7}}}]}